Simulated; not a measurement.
{"formula": "LaPdAl4", "space_group": "Cmcm", "property": "surface energy and work function", "of": {"face": "(1 0 0)", "termination": "LaPdAl4, with LaPdAl4 at 2.14 Å beneath it as cut"}, "method": {"name": "r²SCAN on a slab", "program": "dft", "known_error": "In our r²SCAN tests, work functions were 0.2 eV too low on average and up to 0.7 (37 faces of 16 crystals), and five elements' mean surface energies within 21% of measurement; compounds' are untested."}, "notes": ["The surface stress is rough: in our test on one face of a metal, it went from 0.8 to 1.9 N/m with the mesh and the thickness.", "The cut breaks 18.3 Al–Al (2.98 to 3.10 Å), 14.7 La–Al (3.20 to 3.29 Å), 7.3 Pd–Al (2.59 Å) and 3.7 La–Pd (3.37 Å) bonds per nm², for the two new faces together.", "The slab is bare and stoichiometric. A learned potential (PET-OMat) chose its cut and starting positions, from which r²SCAN relaxed it. A reconstruction may have been missed, and no other thickness was tried."], "structure": {"cell": {"a": 4.286, "b": 16.103, "c": 6.782}, "sites": [["La", "4c", 0, 0.386, 0.25], ["Pd", "4c", 0, 0.7241, 0.25], ["Al", "4a", 0, 0, 0], ["Al", "4c", 0, 0.5744, 0.25], ["Al", "8f", 0, 0.1865, 0.0542]], "relaxed_in": "r²SCAN", "starting_structure": "a calculated one from the Alexandria database", "slab": {"atoms": 60, "thickness_A": 10.7, "surface_cell": {"a": 6.78, "b": 16.1, "gamma": 90.0}}}, "values": {"surface_energy_J_per_m2": 1.22, "work_function_eV": 3.96, "tensile_surface_stress_averaged_over_directions_N_per_m": 2.0, "outer_atoms_move_out_from_slab_middle_A": {"La": 0.13, "Pd": -0.07, "Al": {"least": -0.23, "greatest": 0.07}}}, "ground_state": {"method": "r²SCAN", "program": "dft", "energy_above_hull_meV_per_atom": 39, "magnetic_order": "none"}, "run_times": {"this_property": ["The learned potential PET-OMat, first guess at the structure, which DFT may not use (12 atoms): 36 s on 4 vCPUs (AMD EPYC).", "The learned potential PET-OMat, screening and relaxations of candidate slabs, 3 runs (at most 112 atoms): from 28 s (1 face) to 5.3 min (14 faces) on 16 vCPUs, summing to 6.5 min.", "r²SCAN relaxation in a fixed cell, 5 runs (cell with vacuum): from 17 s (24 atoms, 54 k-points, 4 steps) to 89 s (24 atoms, 45 k-points, 5 steps) on 16 vCPUs, summing to 5.1 min.", "r²SCAN single point, 10 runs: from 14 s (12 atoms, 910 k-points) to 2.1 min (24 atoms, 104 k-points, cell with vacuum) on 16 vCPUs, summing to 8.0 min.", "Together these used 5.3 vCPU-hours.", "These runs were for 5 cuts of its faces together."]}}